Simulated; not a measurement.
{"formula": "LiBa4CuO4(CO3)2", "space_group": "I-42m", "property": "electric field gradients and quadrupole couplings", "method": {"name": "r²SCAN", "program": "dft", "known_error": "In our tests on 74 crystals, 83 quadrupole couplings of various elements lay typically 10% from the measured ones, and within 25% four times in five, though small ones can be far off."}, "notes": ["The gradients are for atoms at rest. Vzz is the tensor's principal value of largest size. A coupling is the size of eQVzz/h, for the isotope's tabulated quadrupole moment Q (Stone, IAEA, INDC(NDS)-0833, 2021). A site's number counts its element's sites in the structure's order.", "The remaining notes are on the crystal's structure and ground state.", "In our tests on oxides and fluorides of Cu or Ag that is beyond divalent, the gap in r²SCAN was typically 45 to 65% narrower than HSE06's, which may itself be too wide."], "caution": "Some of these results are doubtful; see the notes after them.", "structure": {"cell": {"a": 5.761, "c": 15.256}, "sites": [["Li", "2a", 0, 0, 0], ["Ba", "8h", 0, 0.5, 0.1178], ["Cu", "2b", 0, 0, 0.5], ["C", "4e", 0, 0, 0.2262], ["O", "4e", 0, 0, 0.1409], ["O", "8i", 0.1381, 0.1381, 0.2666], ["O", "8i", 0.2269, 0.2269, 0.5015]], "relaxed_in": "r²SCAN", "starting_structure": "a calculated one from the Materials Project"}, "values": {"sites": {"Li": {"Vzz_1e21_V_per_m2": 0.088, "asymmetry": 0.0, "isotope": "7Li", "quadrupole_coupling_size_MHz": 0.085, "highest_NQR_line_MHz": 0.042}, "Ba": {"Vzz_1e21_V_per_m2": 3.69, "asymmetry": 0.23, "isotope": "137Ba", "quadrupole_coupling_size_MHz": 21.0, "highest_NQR_line_MHz": 10.6}, "Cu": {"Vzz_1e21_V_per_m2": -8.81, "asymmetry": 0.0, "Vzz_axis": "along c", "isotope": "63Cu", "quadrupole_coupling_size_MHz": 46.9, "highest_NQR_line_MHz": 23.4}, "C": {"Vzz_1e21_V_per_m2": 3.0, "asymmetry": 0.14}, "O1": {"Vzz_1e21_V_per_m2": 12.1, "asymmetry": 1.0, "isotope": "17O", "quadrupole_coupling_size_MHz": 7.49, "highest_NQR_line_MHz": 1.98}, "O2": {"Vzz_1e21_V_per_m2": -11.8, "asymmetry": 0.97, "isotope": "17O", "quadrupole_coupling_size_MHz": 7.33, "highest_NQR_line_MHz": 1.95}, "O3": {"Vzz_1e21_V_per_m2": 12.2, "asymmetry": 0.32, "isotope": "17O", "quadrupole_coupling_size_MHz": 7.53, "highest_NQR_line_MHz": 2.21}}}, "ground_state": {"method": "r²SCAN", "program": "dft", "energy_above_hull_meV_per_atom": 0, "magnetic_order": "none"}, "notes_on_the_results": {"notes": ["By Löwdin's projections, Cu's d orbitals hold 9.18 electrons, and dxy + dx²−y² − (dxz + dyz)/2 − dz² is −0.64, with z along the axis of Vzz. These counts move charge from anions to cations, so they compare only between sites with like neighbours, and to about 0.03 electron. A positive imbalance makes Vzz more positive, but uneven p orbitals, which aren't counted, often outweigh it.", "Where the asymmetry is near 1, Vzz's sign and axis say little."]}, "run_times": {"this_property": ["r²SCAN single point with electric field gradients (18 atoms, 147 k-points): 22 s on 4 vCPUs (AMD EPYC).", "r²SCAN single point (18 atoms, 147 k-points): 23 s on 4 vCPUs (AMD EPYC).", "Together these used 3.0 vCPU-minutes."]}}